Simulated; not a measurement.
{"formula": "Y3Zn", "space_group": "Cmcm", "property": "magnetic ground state among collinear orders", "method": {"name": "r²SCAN", "program": "dft", "known_error": "On metals with no moment on V to Ni or in an f shell in our tests, it told rightly whether a magnet has a net moment or is an antiferromagnet in 4 of 7, gave moments to 7 of 18 that have no magnetic order, and made weak magnets' moments several times too large. Its competing phases and elements may have used any of our builds. Put on one zero, their energies agreed within 0.13 meV per atom in nine of ten, but about one magnetic run in fifty ended in another state."}, "notes": ["The moments are spins alone, and a site's is that within a sphere whose radius is about 0.4 of its atom's shortest bond.", "A label such as Y2 counts that element's sites, in the structure's order.", "r²SCAN can give a metal moments that are too large, or that the real one lacks, and can choose the wrong order."], "caution": "Some of these results are doubtful; see the notes after them.", "values": {"magnetic_order": "antiferromagnetic", "kind_of_order_is_decided_in_this_method": true, "net_moment_μB_per_formula_unit": 0.0, "site_moments_μB": {"Y2": [0.25, -0.25]}, "list_of_orders": [{"order": "the ground state's order (spins opposed in none of the Y2–Y2 pairs at 3.61 Å, none at 3.66 Å, none at 3.72 Å and all at 3.75 Å)", "energy_meV_per_magnetic_atom": -22}, {"order": "spins opposed in none of the Y2–Y2 pairs at 3.61 Å, all at 3.66 Å, none at 3.72 Å and none at 3.75 Å", "energy_meV_per_magnetic_atom": -6.7}, {"order": "parallel spins", "energy_meV_per_magnetic_atom": 0}, {"order": "spins opposed in all of the Y2–Y2 pairs at 3.61 Å, none at 3.66 Å, none at 3.72 Å and none at 3.75 Å", "energy_meV_per_magnetic_atom": 6.2}]}, "structure": {"cell": {"a": 3.714, "b": 12.71, "c": 9.698}, "sites": [["Y", "4c", 0, 0.0628, 0.25], ["Y", "8f", 0, 0.3664, 0.0557], ["Zn", "4c", 0, 0.7495, 0.25]], "relaxed_in": "r²SCAN", "starting_structure": "a calculated one from the Alexandria database"}, "ground_state": {"method": "r²SCAN", "program": "dft", "energy_above_hull_meV_per_atom": 31}, "notes_on_the_results": {"notes": ["By their coarse meshes of k-points, the list's energies can be several meV off.", "Spins are parallel out to 3.71 Å, and opposed in all of the Y2–Y2 pairs at 3.77 Å and in none at 5.15 Å. The spins form (001) layers 1.1 to 3.8 Å apart, two up and two down.", "This is the lowest state found from 24 collinear starts. The list's distances and energies, per magnetic atom, are from rougher runs with fewer k-points, on the structure relaxed from parallel spins. With the two compared states relaxed and with the full k-points, this state lies 29 meV per magnetic atom below parallel spins. The list leaves out further states, from +19.1 up. The atoms that count as magnetic here are 2/3 of the Y."]}}